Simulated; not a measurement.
{"formula": "Ba6PdAg2Au", "space_group": "P2_1/c", "property": "Bader charges", "method": {"name": "r²SCAN, with Bader's analysis of the density", "program": "our DFT code", "known_error": "In our tests on over 100 crystals, our DFT code's and VASP's mean charges of an element differed by 0.01 e in the median, and by about 0.3 e at most, in perchlorates, where our DFT code's match a calculation with all the electrons."}, "notes": ["A Bader charge is not an oxidation state: in a salt it's usually smaller, and in an alloy it also counts how the atoms share the space.", "Our own script averages the atoms' charges, and gives any maximum of the density on a bond between two like atoms of a non-metal or metalloid to those atoms.", "Electrons between the atoms, as in an electride, count as an atom's unless the density has a maximum there.", "The values leave out spin–orbit coupling."], "values": {"mean_charges_e": {"Ba": 1.04, "Pd": -1.67, "Ag": -1.5, "Au": -1.54}, "mean_basin_volumes_Å3": {"Ba": 37.6, "Pd": 43.0, "Ag": 53.9, "Au": 46.8}}, "structure": {"cell": {"a": 8.035, "b": 8.835, "c": 14.289, "beta": 123.45}, "sites": [["Ba", "4e", 0.1007, 0.0424, 0.2456], ["Ba", "4e", 0.2393, 0.6861, 0.0694], ["Ba", "4e", 0.387, 0.1764, 0.0678], ["Pd", "2a", 0, 0, 0], ["Ag", "4e", 0.3035, 0.1095, 0.7538], ["Au", "2d", 0.5, 0, 0.5]], "relaxed_in": "r²SCAN", "starting_structure": "a calculated one from the Alexandria database"}, "ground_state": {"method": "r²SCAN", "program": "our DFT code", "energy_above_hull_meV_per_atom": 28, "magnetic_order": "none"}, "run_times": {"this_property": ["Our DFT code, r²SCAN single point with Bader charges (20 atoms, 120 k-points): 87 s on 16 vCPUs (Intel Xeon)."]}}